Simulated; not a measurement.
{"series": "Capture at the levels of v_Si–H_i in SiGe, ordered as zinc blende (the real alloy is random)", "what_changes": "the charge", "about": "These values are gathered from the members' own records, and the series may have further members that aren't given here. A pair of members is compared in the methods that have both. The methods disagree on it if two put it in opposite orders, each by more than any stated margin, and it's otherwise too close to tell if one is within that margin. Signs are counted likewise. A percentage is null where the mean size is within the margin. Agreement between methods doesn't show that they're right.", "quantities": [{"quantity": "the level above the valence band, in eV", "methods_and_checks": ["DFT, in supercells of 120 to 224 sites, with the screened hybrid HSE06, r²SCAN with 1/ε∞ of exact exchange (DD-r²SCAN), the middle-range hybrid HISS and plain r²SCAN. Each has its own band edges and its own curves, along the line between the two charges' minima. A small v is a vacancy. HSE06's levels passed their lab check, missing 55 measured ones, mostly in Si, Ge and GaN, by 0.13 eV on average (10% of the gap), while HISS's and r²SCAN's failed it. HSE06's differences within a host missed by 0.14 eV, nearly their own mean size, its only three in oxides were about 0.4 eV too shallow, and no gate oxide or silicon nitride was checked."], "members": [{"member": "(+1/0)", "note": "It's outside the gap in r²SCAN.", "HSE06": 0.1, "DD-r²SCAN": 0.07, "HISS": 0.24}, {"member": "(0/-1)", "note": "Its own record has further notes.", "HSE06": 0.45, "DD-r²SCAN": 0.41, "HISS": 0.6, "r²SCAN": 0.27}, {"member": "(-1/-2)", "note": "Its own record has further notes.", "HISS": 1.14, "r²SCAN": 0.66}]}, {"quantity": "the mean of the two charges' relaxation energies, in eV"}, {"quantity": "the classical barrier to capturing an electron, in eV, where the level is in the gap and the curves give one under 2.5", "methods_and_checks": ["DFT, in supercells of 120 to 224 sites, with the screened hybrid HSE06, r²SCAN with 1/ε∞ of exact exchange (DD-r²SCAN), the middle-range hybrid HISS and plain r²SCAN. Each has its own band edges and its own curves, along the line between the two charges' minima. A small v is a vacancy. These missed their lab check: half of 16 in HSE06 were 0.12 to 2.3 eV where the measured activation energy is under 0.09, so a high one doesn't show that the real capture is slow."], "members": [{"member": "(+1/0)", "note": "HSE06's and HISS's rest on an extended curve."}, {"member": "(0/-1)", "note": "Its own record has further notes. DD-r²SCAN's and HISS's rest on an extended curve."}, {"member": "(-1/-2)", "note": "Its own record has further notes. HSE06's, DD-r²SCAN's and HISS's rest on an extended curve.", "HSE06": 0.02, "DD-r²SCAN": 0.02, "HISS": 0.0, "r²SCAN": 0.0}]}, {"quantity": "the classical barrier to capturing a hole, in eV, where the level is in the gap and the curves give one under 2.5", "methods_and_checks": ["DFT, in supercells of 120 to 224 sites, with the screened hybrid HSE06, r²SCAN with 1/ε∞ of exact exchange (DD-r²SCAN), the middle-range hybrid HISS and plain r²SCAN. Each has its own band edges and its own curves, along the line between the two charges' minima. A small v is a vacancy. These missed their lab check: half of 16 in HSE06 were 0.12 to 2.3 eV where the measured activation energy is under 0.09, so a high one doesn't show that the real capture is slow."], "members": [{"member": "(+1/0)", "HSE06": 0.0, "DD-r²SCAN": 0.0, "HISS": 0.01}, {"member": "(0/-1)", "note": "Its own record has further notes. HSE06's is 0.2 to 0.4, by where the extension begins. HISS's rests on an extended curve."}, {"member": "(-1/-2)", "note": "Its own record has further notes. HSE06's, DD-r²SCAN's, HISS's and r²SCAN's rest on an extended curve."}]}]}